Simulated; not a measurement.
{"formula": "Cs4ZnBi2", "space_group": "C222_1", "property": "orbital make-up of the electronic states", "method": {"name": "r²SCAN+rVV10, with Löwdin's projections of the states", "program": "our DFT code", "known_error": "In our tests on 61 crystals, our DFT code and VASP agreed within 0.05 eV on a centre and 1 point on a share nine times in ten, but another choice of orbitals often changes a share by 10 to 60% of itself, and typically moves a centre by 0.1 eV, or by 0.3 for an early metal's d and 0.7 for a metal's p."}, "notes": ["Our DFT code projects the states on free atoms' orbitals, made orthogonal by Löwdin's method, and our own script averages over energy, so counts and shares are approximate.", "A shell's centre is the mean energy of the middle 80% of its filled states, over all its element's atoms, and its marks are the means around their 10% and 90% points. Its count includes its share of the bonds, so a formally empty shell has one too.", "In our tests against measurement (in arXiv:1505.05245 and arXiv:2007.11150), r²SCAN put the d states of Zn and Cd 1.6 to 3.2 eV too high.", "Energies are from the valence-band top, and states are counted down to −17 eV. A shell may have gaps between its marks, so its centre is a mean and needn't be a level. Weight in a distant band can pull a mark far out, and the centre too.", "The shares of the highest filled and the lowest empty state are means over any states that are degenerate with them. Those within 0.3 eV can differ, since a flatter band nearby can outweigh that state.", "The empty d shell of Cs isn't projected on, so the other atoms' shares take in part of that weight.", "These states are calculated without spin–orbit coupling, which would split Bi 6p and Cs 5p.", "The remaining notes are on the crystal's structure and ground state.", "Without spin–orbit coupling, the gap in r²SCAN+rVV10 of a compound of Pb, Bi or Po can be far wider than the real one, as it is in PbTe and Bi₂Te₃.", "With spin–orbit coupling a gap in r²SCAN+rVV10 is usually too narrow, so it needn't be nearer the real one than the gap without."], "caution": "Some of these results are doubtful; see the notes after them.", "structure": {"cell": {"a": 6.778, "b": 11.41, "c": 17.686}, "sites": [["Cs", "4a", 0.0991, 0, 0], ["Cs", "4b", 0, 0.0019, 0.25], ["Cs", "8c", 0.0888, 0.3337, 0.8921], ["Zn", "4b", 0, 0.3366, 0.25], ["Bi", "8c", 0.0954, 0.328, 0.1104]], "relaxed_in": "r²SCAN+rVV10", "starting_structure": "a calculated one, made by putting other elements into a structure from the Materials Project or the Crystallography Open Database and relaxing it with the learned potential PET-OMat"}, "values": {"filled_shells": {"Cs 5p": {"electrons_per_atom": 6.0, "centre_eV": -9.9, "lower_mark_eV": -10.4, "upper_mark_eV": -9.4}, "Zn 3d": {"electrons_per_atom": 10.0, "centre_eV": -7.03, "lower_mark_eV": -7.1, "upper_mark_eV": -7.0}, "Bi 6s": {"electrons_per_atom": 1.8, "centre_eV": -9.84, "lower_mark_eV": -10.6, "upper_mark_eV": -7.9}, "Bi 6p": {"electrons_per_atom": 4.6, "centre_eV": -0.93, "lower_mark_eV": -2.7, "upper_mark_eV": -0.3}}, "shares_within_0.3_eV_of_the_valence_band_top_percent": {"Bi 6p": 89, "Zn 3d": 1, "the rest": 10}, "shares_within_0.3_eV_of_the_conduction_band_bottom_percent": {"Bi 6s": 15, "Bi 6p": 15, "Zn 3d": 1, "the rest": 70}, "shares_of_the_highest_filled_state_percent": {"Bi 6p": 94, "Zn 3d": 1, "the rest": 6}, "shares_of_the_lowest_empty_state_percent": {"Bi 6s": 17, "Bi 6p": 9, "Zn 3d": 1, "the rest": 73}}, "ground_state": {"method": "r²SCAN+rVV10", "program": "our DFT code", "energy_above_hull_meV_per_atom": 0, "magnetic_order": "none"}, "notes_on_the_results": {"notes": ["The highest energy at which Cs 5p holds most of the states is −9.09 eV, and the next band begins 2.00 eV above that.", "The rest of the states lies in shells that aren't named, such as most elements' outer s, or in no orbital, as between the atoms. At the conduction-band bottom it is so large that the named shells are a poor description. Most metals' empty p shells aren't projected on, so their neighbours' counts and shares take in part of that weight.", "The remaining notes are on the crystal's structure and ground state.", "Learned potentials relaxed some other structures of this formula and put them higher, and DFT didn't calculate them, so one may still be lower."]}, "run_times": {"this_property": ["Our DFT code, r²SCAN+rVV10 single point with density of states (14 atoms, 75 k-points, 400-point k-mesh for the density of states): 90 s on 16 vCPUs (AMD EPYC)."]}}